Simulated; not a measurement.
{"formula": "AlN", "space_group": "P6_3mc", "property": "a dopant's or impurity's charge states, levels and formation energy", "of": {"defect": "Gd on Al's site"}, "series": ["Guests on Al's site in AlN (P6_3mc)", "Gd on Al's site in different crystals"], "results": {"r²SCAN": {"method": {"name": "r²SCAN supercell at one k-point, searched from several starting structures in PBEsol, corrected for its size, and set against HSE06's band edges, with the energies of the states that are stable or nearly so from a larger supercell of 156 atoms, with the 4f electrons of Gd held in the core, as many as Gd³⁺ has", "program": "VASP 6.6.1 for the supercells and the alignment of the band edges, and our DFT code for the host's permittivities, gap in HSE06 and competing phases, with our own scripts for the search, the relaxations and the size correction", "known_error": "As it's run here, against 16 measured levels of s and p elements on a site (12 in Si or Ge), this method was 0.09 eV off on average, or 7% of the gap (34% at worst), where guessing mid-gap is 31% off. That passed our mark. It gave no value for 2 more. The tests of the method as it's run here weren't blind: the calculation, and our rules for which values count, were refined after results on those cases had been seen, though nothing was fitted to them. Any level at which the 4f shell of Gd gains or loses an electron is missing, and so is any charge that needs one. Localised holes have come out as much as 0.8 eV too deep, which for Zn in Ga₂O₃ was 108% of the measured depth. Formation energies were checked only for 8 interstitial 3d metals in Si, and were 0.43 eV (16%) from measured ones on average, and mostly too low.", "formation_energies": "They are VASP's, all raised by 0.17 eV, which is our DFT code's difference from it on single points at a charge of 0, each with its own elements. That is because VASP's PAW files here are lighter."}, "values": {"host_band_gap_in_HSE06_eV": 5.6, "stable_charges": [1, 0], "transition_levels": [{"charges": "+1/0", "rests_on": "the carrier's orbital in the distorted cell without it, which avoids self-interaction", "above_valence_band_eV": 0.56, "below_conduction_band_eV": 5.04, "kind": "hole localised at the defect"}], "formation_energy_with_fermi_level_at_valence_band_top_eV": {"+1": 1.77, "0": 2.33, "-1": 8.3}, "formation_energy_with_fermi_level_in_mid_gap_eV": 2.33, "growth_for_these_energies": {"favours_the_defect": "most", "chemical_potentials_from_elements_at_0_K_eV": {"Gd": -2.62, "Al": -2.23}, "in_equilibrium_with": ["solid GdN from the Materials Project"]}, "unpaired_electrons_outside_4f_shells": {"+1": 1, "0": 0}, "capture_of_a_carrier": {"charge_before": 1, "captures": "electron", "zero_phonon_line_eV": 5.04, "relaxation_energy_eV": 0.68, "mean_phonon_energy_meV": 72, "huang_rhys_factor": 9.4, "classical_barrier_to_nonradiative_capture_eV": 7.01, "emission_peak_if_radiative_eV": 4.36, "emission_width_at_300_K_eV": 0.55}}, "bader_charges": {"method": "Bader's partition of r²SCAN's density in our DFT code, on VASP's structures and spins, in units of e. They are usually much smaller than formal charges.", "by_the_cell's_charge": {"0": {"guest": 1.86, "atom_that_it_replaces": 2.5, "nearest_neighbours": [{"element": "N", "count": 4, "mean_charge": -2.34, "in_the_perfect_crystal": -2.5}]}}}, "second_code": {"method": "Our DFT code repeated the stable states in r²SCAN as single points on VASP's structures and spins, with its own PAW files and its own energies of the elements. It then searched each for a lower electronic state, with the spin free and the atoms held. The structures, the band edges, any change in a larger supercell and any hydrogen-like estimate are taken from the first calculation, so those aren't checked. For a localised carrier only the closed shell at its structure was repeated, since its energy is taken from that.", "levels_above_valence_band": {"(+1/0)": {"VASP_eV": 0.56, "dft_eV": 0.53, "difference_as_percent_of_the_gap": -0.5}}, "formation_energy_from_the_elements_in_mid_gap": {"VASP_eV": 1.77, "dft_eV": 1.94, "difference_as_percent": 9.5}, "search_by_charge": {"0": "It found no state more than 0.05 eV lower."}}}, "HSE06": {"method": {"name": "HSE06 supercell at one k-point, with the atoms relaxed from where r²SCAN left them after a search in PBEsol, and corrected for its size, with r²SCAN's changes of energy in a larger supercell of 156 atoms, with the 4f electrons of Gd held in the core, as many as Gd³⁺ has", "program": "Our DFT code, after the semilocal runs in VASP 6.6.1, with our own scripts for the search, the relaxations and the size correction", "known_error": "As it's run here, against 18 measured levels of s and p elements on a site (13 in Si or Ge), this method was 0.08 eV off on average, or 9% of the gap (36% at worst), and mostly too high, where guessing mid-gap is 32% off. That passed our mark. The tests of the method as it's run here weren't blind: the calculation, and our rules for which values count, were refined after results on those cases had been seen, though nothing was fitted to them. Any level at which the 4f shell of Gd gains or loses an electron is missing, and so is any charge that needs one. It usually binds a localised hole less deeply than the study in r²SCAN does."}, "values": {"host_band_gap_eV": 5.6, "stable_charges": [1, 0], "transition_levels": [{"charges": "+1/0", "above_valence_band_eV": 0.23, "below_conduction_band_eV": 5.37}], "capture_of_a_carrier": {"charge_before": 1, "captures": "electron", "zero_phonon_line_eV": 5.37, "relaxation_energy_eV": 0.77, "mean_phonon_energy_meV": 71, "huang_rhys_factor": 10.9, "classical_barrier_to_nonradiative_capture_eV": 6.82, "emission_peak_if_radiative_eV": 4.59, "emission_width_at_300_K_eV": 0.59}}}, "DD-RSH-CAM": {"method": {"name": "DD-RSH-CAM supercell at one k-point, with the atoms relaxed from where r²SCAN left them after a search in PBEsol, and corrected for its size, with r²SCAN's changes of energy in a larger supercell of 156 atoms, with the 4f electrons of Gd held in the core, as many as Gd³⁺ has", "program": "Our DFT code, after the semilocal runs in VASP 6.6.1, with our own scripts for the search, the relaxations and the size correction", "known_error": "As it's run here, against 16 measured levels of s and p elements on a site (13 in Si or Ge), this method was 0.10 eV off on average, or 10% of the gap (42% at worst), and mostly too high, where guessing mid-gap is 31% off. That passed our mark. It gave no value for 2 more. The tests of the method as it's run here weren't blind: the calculation, and our rules for which values count, were refined after results on those cases had been seen, though nothing was fitted to them. Any level at which the 4f shell of Gd gains or loses an electron is missing, and so is any charge that needs one. Localised holes have come out over 1 eV too deep, which for Li in MgO is over 150% of the measured depth."}, "values": {"host_band_gap_eV": 6.4, "stable_charges": [1, 0], "transition_levels": [{"charges": "+1/0", "above_valence_band_eV": 0.87, "below_conduction_band_eV": 5.52}], "capture_of_a_carrier": {"charge_before": 1, "captures": "electron", "zero_phonon_line_eV": 5.52, "relaxation_energy_eV": 0.81, "mean_phonon_energy_meV": 73, "huang_rhys_factor": 11.1, "classical_barrier_to_nonradiative_capture_eV": 6.85, "emission_peak_if_radiative_eV": 4.71, "emission_width_at_300_K_eV": 0.61}}}}, "agreement": "The functionals r²SCAN, HSE06 and DD-RSH-CAM agree that this defect can turn positive (a donor level), and that it is stable at a charge of +1 and 0. A level counts here however deep it is, and needn't dope the crystal. The one level that can be compared is (+1/0): r²SCAN, HSE06 and DD-RSH-CAM put it 10%, 4% and 14% of the way up their gaps, and differ by 10% of the gap. These results aren't independent: the hybrids start from r²SCAN's structures and spins, or from each other's, and try no other charge, and r²SCAN takes HSE06's band edges.", "formation_energy_from_the_elements_in_mid_gap": {"about": "The guest comes from its element at 0 K, and any atom that it replaces returns to its own, so no compound limits their chemical potentials. The Fermi level is in the middle of HSE06's gap, and each method has its own lowest charge there. The elements have r²SCAN's structures and magnetic orders in each method, but for weak moments and moves worth under 0.05 eV, and any change that r²SCAN found in a larger supercell is added in each. Unless it's noted otherwise, the r²SCAN and rev-vdW-DF2 values are VASP's, shifted by our DFT code's difference from it on single points in r²SCAN. The HSE06 value comes from the same code and supercells as its levels, with no dispersion forces. The rev-vdW-DF2 value comes from single points in VASP on r²SCAN's structures and spins, at each charge within 0.5 eV of the lowest in r²SCAN. HSE06's and rev-vdW-DF2's formation energies haven't been checked against measurements. The 4f electrons of Gd are held in the core, in the metal too, which may move all these values alike by some tenths of an eV.", "r²SCAN": {"program": "VASP, shifted towards our DFT code", "charge": 0, "energy_eV": 1.94}, "HSE06": {"program": "our DFT code", "charge": 0, "energy_eV": 1.95, "by_charge_with_fermi_level_at_valence_band_top_eV": {"+1": 1.72, "0": 1.95}}, "rev-vdW-DF2": {"program": "VASP, shifted towards our DFT code", "charge": 0, "energy_eV": 2.09}, "agreement": {"on_the_sign": "they agree", "spread_eV": 0.15, "spread_as_percent_of_the_mean_size": 8}}, "explaining_quantities": {"about": "These are for the first supercell, and the charges that came out stable, except those whose energy is only an estimate. Each functional relaxes from the last one's structure, and stops once it's predicted to gain under 8 meV more (16 in r²SCAN, after its first step), so distances may be a few hundredths of an Å off its own minimum, or still the last one's. One k-point can split bonds that should be equal, by as much as 6% for a soft centre in a narrow gap, and so a splitting of that size doesn't show a real distortion. A guest's move off its site may be false too. Orbitals are Kohn–Sham ones at the supercell's one k-point, which misses the band edges, and count from that functional's own valence-band top with no correction for the cell's charge, so they aren't transition levels. The nearest atoms needn't all be bonded.", "host_band_edges_on_r²SCAN's_structure_with_the_mean_potentials_aligned": {"r²SCAN": {"valence_band_top_eV": 0.0, "conduction_band_bottom_eV": 4.91}, "HSE06": {"valence_band_top_eV": -0.65, "conduction_band_bottom_eV": 4.95}}, "host_static_permittivity_in_r²SCAN_principal_values": [7.8, 7.8, 9.2], "r²SCAN": {"moments_and_shares": "within VASP's atomic spheres", "nearest_atoms_of_the_replaced_atom_Å": {"N": [1.89, 1.89, 1.89, 1.9]}, "by_charge": {"+1": {"nearest_atoms_Å": {"N": [2.16, 2.16, 2.21, 2.23]}, "guest_off_its_site_Å": 0.16, "largest_move_of_a_host_atom_Å": 0.47, "percent_of_the_trapped_carrier_on_the_guest": 26}, "0": {"no_atom_moved_in_this_functional": true, "nearest_atoms_Å": {"N": [2.17, 2.17, 2.18, 2.22]}, "guest_off_its_site_Å": 0.04, "largest_move_of_a_host_atom_Å": 0.3, "the_cell's_moment_μB": 0, "highest_filled_orbital": {"eV": -0.03, "percent_on_the_guest": 22}, "lowest_empty_orbital": {"eV": 5.6, "percent_on_the_guest": 66}}}}, "HSE06": {"moments_and_shares": "Hirshfeld's and Voronoi's, in our DFT code", "nearest_atoms_of_the_replaced_atom_Å": {"N": [1.89, 1.89, 1.89, 1.9]}, "by_charge": {"+1": {"nearest_atoms_Å": {"N": [2.17, 2.17, 2.23, 2.23]}, "guest_off_its_site_Å": 0.17, "largest_move_of_a_host_atom_Å": 0.5, "the_cell's_moment_μB": 1, "moment_on_the_guest_μB": 0.09, "highest_filled_orbital": {"eV": -0.18, "percent_on_the_guest": 2}, "lowest_empty_orbital": {"eV": 1.2, "percent_on_the_guest": 9}}, "0": {"nearest_atoms_Å": {"N": [2.19, 2.19, 2.19, 2.24]}, "guest_off_its_site_Å": 0.05, "largest_move_of_a_host_atom_Å": 0.32, "the_cell's_moment_μB": 0, "highest_filled_orbital": {"eV": -0.09, "percent_on_the_guest": 5}, "lowest_empty_orbital": {"eV": 6.28, "percent_on_the_guest": 26}}}}, "DD-RSH-CAM": {"moments_and_shares": "Hirshfeld's and Voronoi's, in our DFT code", "nearest_atoms_of_the_replaced_atom_Å": {"N": [1.89, 1.89, 1.89, 1.9]}, "by_charge": {"+1": {"nearest_atoms_Å": {"N": [2.17, 2.17, 2.24, 2.24]}, "guest_off_its_site_Å": 0.15, "largest_move_of_a_host_atom_Å": 0.49, "the_cell's_moment_μB": 1, "moment_on_the_guest_μB": 0.09, "highest_filled_orbital": {"eV": -0.2, "percent_on_the_guest": 2}, "lowest_empty_orbital": {"eV": 2.5, "percent_on_the_guest": 10}}, "0": {"nearest_atoms_Å": {"N": [2.19, 2.19, 2.19, 2.24]}, "guest_off_its_site_Å": 0.05, "largest_move_of_a_host_atom_Å": 0.32, "the_cell's_moment_μB": 0, "highest_filled_orbital": {"eV": -0.13, "percent_on_the_guest": 4}, "lowest_empty_orbital": {"eV": 7.27, "percent_on_the_guest": 9}}}}}, "structure": {"host": {"relaxed_in": "r²SCAN", "relaxed_by": "our DFT code", "cell": {"a": 3.107, "c": 4.979}, "sites": [["Al", "2b", "1/3", "2/3", 0], ["N", "2b", "1/3", "2/3", 0.3816]], "starting_structure": "a measured one from the Crystallography Open Database"}, "defect_in_r²SCAN": {"supercell_vectors_Å": [[7.768, 2.691, -4.979], [-1.554, 8.072, -4.979], [7.768, 2.691, 4.979]], "the_16_nearest_atoms_from_the_guest_by_charge_Å": {"+1": [["N", -1.86, -0.94, -0.56], ["N", -0.12, 2.09, -0.56], ["N", 1.83, -1.06, -0.64], ["N", -0.1, 0.06, 2.23], ["N", -0.1, 0.06, -2.88], ["Al", 1.52, -0.88, -2.55], ["Al", -1.73, -0.86, -2.43], ["Al", -0.12, 1.93, -2.43], ["Al", 3.15, 0.08, 0.13], ["Al", 1.51, -2.77, 0.13], ["Al", 1.45, 2.81, 0.11], ["Al", -1.71, -2.67, 0.11], ["Al", 1.46, -0.85, 2.69], ["Al", -0.11, 1.87, 2.66], ["Al", -1.68, -0.84, 2.66], ["Al", -1.68, 2.81, 0.11]], "0": [["N", -1.8, -1.03, -0.64], ["N", -0.01, 2.07, -0.64], ["N", 1.8, -1.04, -0.64], ["N", 0.0, 0.0, 2.22], ["N", 0.0, 0.0, -2.96], ["Al", -1.62, -0.92, -2.49], ["Al", 1.61, -0.93, -2.5], ["Al", -0.01, 1.86, -2.49], ["Al", -1.6, -2.73, 0.04], ["Al", 1.56, 2.75, 0.04], ["Al", 1.61, -2.74, 0.04], ["Al", 3.18, -0.02, 0.04], ["Al", -3.18, -0.02, 0.04], ["Al", -1.58, 2.77, 0.04], ["Al", -1.58, -0.9, 2.62], ["Al", -0.01, 1.82, 2.62]]}}}, "notes": {"on all the methods": ["Charges from +2 to −4 were calculated, in a supercell of 64 atoms whose images lie 9.6 Å apart. There, at one mean-value k-point, away from Γ, VASP relaxed 43 defect structures with PBEsol, and then, with r²SCAN, the best at each charge that the defect held. A relaxation stops, often at its first step in the second functional, once it is predicted to gain under 4 meV more in the first or 8 meV in the second (16 after its first step), and that gain is counted. One that runs out of steps may have up to 50 meV left. The size correction (after Kumagai and Oba) uses a static permittivity of 7.8 to 9.2 by axis. Of the structures in PBEsol, 8 began from random distortions, at charges of 0 and −1. Where PBEsol left other forms near the best there, the lowest few were relaxed in r²SCAN too. Last, two in PBEsol began from the best structure of a nearby charge. That stage found no clearly lower state that is counted.", "The 4f electrons of Gd are held in the core, so any band edge, level or trapping that they would bring is left out.", "An electron that might trap itself beside it wasn't sought.", "Only the nearest neighbours are listed, so longer bonds may be left out.", "Every value leaves out spin–orbit coupling, which in r²SCAN hardly changes the host's gap.", "The host was relaxed with its symmetry kept. On a coarser k-mesh that both codes took, VASP's gap with the supercell's PAW files differs from our DFT code's in HSE06 by −0.013 eV (−0.2%), and in DD-RSH-CAM by −0.056 eV (−0.9%). The conduction-band bottom is set by our DFT code's gap, so depths below it from VASP's cells would change by as much against VASP's own.", "DD-RSH-CAM's share of exact exchange comes from the electronic permittivity in r²SCAN, and wasn't made self-consistent. Fitted to the screening in the random-phase approximation on r²SCAN's bands, its inverse range is 1.43 Å⁻¹.", "The search can still miss a lower structure. In 91 settled defects of a random sample, twelve further random starting structures at each charge that they held lowered the least energy at some Fermi level by over 0.1 eV in 11, in r²SCAN's first supercell. The median of those falls was 0.4 eV (17% of the gap), and the largest 1.9 eV. Counting unstable charges too, 27 of 424 states fell by over 0.1 eV. This record's values include no such further random structures.", "To scale any error here, 0.1 eV is 1.8% of this crystal's gap in HSE06. The tests and other runs of ours that the methods' notes cite mostly used earlier builds of the programs."], "on r²SCAN": ["Aligned by the mean electrostatic potential, HSE06's valence-band top lies 0.65 eV below r²SCAN's, and its conduction-band bottom 0.04 eV above r²SCAN's, whose gap is 4.91 eV with the supercell's settings. Unless it is said below, a deep level stays put while those edges move, so its depth changes by that edge's shift.", "With r²SCAN, VASP also relaxed the states that are stable or nearly so in a larger supercell, of 156 atoms whose images lie 12.3 Å apart, and corrected them likewise. That changed their energies by −0.05 eV at +1 with the hole trapped and −0.02 eV at 0. The results include those changes, while the structures and the relaxation that follows a capture are the first cell's. Any other charge takes the change of the nearest one that was repeated without a trapped carrier. Counting from the valence-band top, the first cell alone gave (+1/0) at 0.53 eV.", "At the level (+1/0) the hole is localised on and around one N (one with 3 Al and 1 Gd neighbours). Its energy is taken from the orbital that it empties, in the distorted cell with that orbital filled, since r²SCAN would spread it out, and moves with the valence-band top from r²SCAN to HSE06. No negative state was found to be stable in the gap (though the crossing (0/−1) lies only 0.37 eV inside the conduction band).", "At a charge of 0, it has 4 N at 2.17 to 2.22 Å, where Al had 4 N at 1.89 Å. At a charge of +1 the defect has the localised hole. 48% of its orbital is on one N, with 26% on one Gd nearby. The N's 3 bonds to Al, of 1.85 Å, lengthen by between 0.06 and 0.08 Å, and its bond to Gd, of 2.18 Å, lengthens by 0.04 Å.", "At a charge of +1 the defect can capture an electron from the conduction-band bottom, which frees 5.04 eV. The atoms then move, by 1.9 amu^½ Å in mass-weighted distance, and give 0.68 eV to phonons, so the emission peaks at 4.36 eV. Of that relaxation, 0.23 eV is the correction for the cell's size, mostly for the ions' polarisation beyond it. The motion and its forces are only those within the cell. By the forces that set off that motion, the phonons' mean energy is 72 meV, and so the Huang–Rhys factor is 9.4. That makes the band 0.52 eV wide at half its height in the cold, and 0.55 eV at 300 K. The two states' parabolas cross 7.0 eV up, which is the classical barrier to capture without light. Any error in HSE06's gap passes into these energies. Stiff modes rule the phonons' mean energy, so the Huang–Rhys factor is a lower bound. This isn't the light of a transition within Gd's own d or f shells, which wasn't calculated. In our tests of an earlier version of this method in GaN, emission peaks were 0.15 to 0.9 eV too low, or 4 to 26% of its gap.", "With the Fermi level at the valence-band top, the formation energy is 14.59 eV at a charge of −2, 21.35 eV at −3 and 28.29 eV at −4. By these runs those charges are never stable, and in a larger cell the defect may not keep them.", "N₂ is taken as no richer than at 1000 K and 1 bar, and all else is at 0 K.", "The supercell's shape and volume were held, and the strain around this Gd reaches its images, so the formation energies may be too high or too low.", "HSE06 often makes so wide a gap too narrow, by a few tenths of an eV or, in the widest, by over 2 eV, so levels may lie further from one edge or both than is given, and one just inside the true gap may be missed. The edges' error also passes into the formation energies of charged states, and of those with a shallow or localised carrier.", "The chemical potentials rest on energies at 0 K in r²SCAN, by our DFT code, of the elements, the host and any competing phases, each relaxed within its symmetry and searched for lower magnetic states in small cells. Those phases were picked from lists of known and predicted crystals by earlier calculations and learned potentials' estimates, so one may have been missed. Unmeasured cells that seem to be only the host with a little of the guest weren't counted.", "The formation energy depends only on the difference between the two chemical potentials, and other pairs may give the same.", "In our DFT code's runs too the 4f electrons of Gd were held in the core, which can put a potential that is counted from the metal some tenths of an eV off."], "on HSE06": ["Our DFT code then relaxed the perfect cell and eight of the defect's structures in HSE06, on the same lattice. The perfect cell's atoms hardly moved. The valence-band top and the gap of 5.60 eV are HSE06's by our DFT code for the crystal's own cell, whose atoms were relaxed likewise, but on a k-mesh and with its symmetry kept. That hardly changed the gap.", "At each structure's end our DFT code searched for a lower electronic state, with the net spin free. The atoms were held in that search, so it can miss a state that is lower only once they have moved. For the states that count it found none more than 0.03 eV lower.", "With r²SCAN, VASP also relaxed the states that are stable or nearly so in a larger supercell, of 156 atoms whose images lie 12.3 Å apart, and corrected them likewise. That changed their energies by −0.05 eV at +1 and −0.02 eV at 0. HSE06 wasn't run in that cell, and its energies at those charges are given the same changes. Any other charge takes the change of the nearest one that was repeated without a trapped carrier. Where its own hole is spread and not trapped, that state takes the change of the one without it.", "As the Fermi level rises through the gap, the defect's charge goes from +1 to 0. (+1/0) lies 0.23 eV above the valence-band top and 5.37 eV below the conduction-band bottom. No negative state was found to be stable in the gap (though the crossing (0/−1) lies only 0.31 eV inside the conduction band).", "Counting from the valence-band top, the study from r²SCAN's energies, in the same gap, has (+1/0) at 0.56 eV. That study's energy at a charge of +1 isn't plain r²SCAN's, whose self-interaction tends to spread a carrier. The trapped hole's energy is taken from its orbital, as calculated in the same structure without that carrier.", "At a charge of 0, it has 4 N at 2.19 to 2.24 Å, where Al had 4 N at 1.89 Å. At a charge of +1, with one unpaired electron and 59% of the atoms' spin on one N, it has 4 N at 2.17 to 2.23 Å, where Al had 4 N at 1.89 Å.", "The defect's own relaxation in HSE06 gained 0.05 eV at +2, 0.09 eV at +1, 0.01 eV at 0, 0.02 eV at −1, 0.01 eV at −2, 0.01 eV at −3 and 0.01 eV at −4. With self-interaction taken out, the study in r²SCAN traps a hole 0.56 eV from the valence-band top, at a charge of +1. Methods can differ by half an eV or more on such a carrier, even on one structure.", "At a charge of +1 the defect can capture an electron from the conduction-band bottom, which frees 5.37 eV. The atoms then move, by 2.1 amu^½ Å in mass-weighted distance, and give 0.77 eV to phonons, so the emission peaks at 4.59 eV. Of that relaxation, 0.21 eV is the correction for the cell's size, mostly for the ions' polarisation beyond it. The motion and its forces are only those within the cell. By the forces that set off that motion, the phonons' mean energy is 71 meV, and so the Huang–Rhys factor is 11. That makes the band 0.55 eV wide at half its height in the cold, and 0.59 eV at 300 K. The two states' parabolas cross 6.8 eV up, which is the classical barrier to capture without light. Any error in HSE06's gap passes into these energies. Stiff modes rule the phonons' mean energy, so the Huang–Rhys factor is a lower bound. This isn't the light of a transition within Gd's own d or f shells, which wasn't calculated. This hybrid's light, as it's calculated here, wasn't checked against measurement.", "HSE06 often makes so wide a gap too narrow, by a few tenths of an eV or, in the widest, by over 2 eV, so levels may lie further from one edge or both than is given, and one just inside the true gap may be missed.", "The search can miss holes that are trapped on separate anions, and the hybrid was given a further start for them only where its notes say so, on one choice of atoms. So a state with several holes may lie lower than any here, by some tenths of an eV or more, which would move or add levels on the valence band's side."], "on DD-RSH-CAM": ["Our DFT code then relaxed the perfect cell and nine of the defect's structures in DD-RSH-CAM, on the same lattice. The perfect cell's atoms hardly moved. The valence-band top and the gap of 6.40 eV are DD-RSH-CAM's by our DFT code for the crystal's own cell, whose atoms were relaxed likewise, but on a k-mesh and with its symmetry kept. That hardly changed the gap. DD-RSH-CAM's share of exact exchange falls from 100% at short range to 24% at long range, which is the inverse of the crystal's electronic permittivity, and is half way between at 0.3 Å.", "At each structure's end our DFT code searched for a lower electronic state, with the net spin free. The atoms were held in that search, so it can miss a state that is lower only once they have moved. For the states that count it found none more than 0.03 eV lower.", "With r²SCAN, VASP also relaxed the states that are stable or nearly so in a larger supercell, of 156 atoms whose images lie 12.3 Å apart, and corrected them likewise. That changed their energies by −0.05 eV at +1 and −0.02 eV at 0. DD-RSH-CAM wasn't run in that cell, and its energies at those charges are given the same changes. Any other charge takes the change of the nearest one that was repeated without a trapped carrier. Where its own hole is spread and not trapped, that state takes the change of the one without it.", "As the Fermi level rises through the gap, the defect's charge goes from +1 to 0. (+1/0) lies 0.87 eV above the valence-band top and 5.52 eV below the conduction-band bottom. No negative state was found to be stable in the gap (though the crossing (0/−1) lies only 0.15 eV inside the conduction band).", "Counting from the valence-band top, the study from r²SCAN's energies, in HSE06's gap of 5.6 eV, has (+1/0) at 0.56 eV. That puts (+1/0) 5.04 eV below HSE06's conduction-band bottom. That study's energy at a charge of +1 isn't plain r²SCAN's, whose self-interaction tends to spread a carrier. The trapped hole's energy is taken from its orbital, as calculated in the same structure without that carrier.", "At a charge of 0, it has 4 N at 2.19 to 2.24 Å, where Al had 4 N at 1.89 Å. At a charge of +1, with one unpaired electron and 66% of the atoms' spin on one N, it has 4 N at 2.17 to 2.24 Å, where Al had 4 N at 1.89 Å.", "The defect's own relaxation in DD-RSH-CAM gained 0.05 eV at +2, 0.02 eV at +1, 0.02 eV at 0, 0.02 eV at −1, 0.01 eV at −2, 0.02 eV at −3 and 0.02 eV at −4. With self-interaction taken out, the study in r²SCAN traps a hole 0.56 eV from the valence-band top, at a charge of +1. Methods can differ by half an eV or more on such a carrier, even on one structure.", "At a charge of +1 the defect can capture an electron from the conduction-band bottom, which frees 5.52 eV. The atoms then move, by 1.9 amu^½ Å in mass-weighted distance, and give 0.81 eV to phonons, so the emission peaks at 4.71 eV. Of that relaxation, 0.22 eV is the correction for the cell's size, mostly for the ions' polarisation beyond it. The motion and its forces are only those within the cell. By the forces that set off that motion, the phonons' mean energy is 73 meV, and so the Huang–Rhys factor is 11. That makes the band 0.57 eV wide at half its height in the cold, and 0.61 eV at 300 K. The two states' parabolas cross 6.9 eV up, which is the classical barrier to capture without light. Any error in DD-RSH-CAM's gap passes into these energies. Stiff modes rule the phonons' mean energy, so the Huang–Rhys factor is a lower bound. This isn't the light of a transition within Gd's own d or f shells, which wasn't calculated. This hybrid's light, as it's calculated here, wasn't checked against measurement.", "The search can miss holes that are trapped on separate anions, and the hybrid was given a further start for them only where its notes say so, on one choice of atoms. So a state with several holes may lie lower than any here, by some tenths of an eV or more, which would move or add levels on the valence band's side."]}, "run_times": ["HSE06 single point, with a search for lower states, in our DFT code (64 atoms): 76 s on 8 vCPUs (AMD EPYC).", "HSE06 relaxation, with a search for lower states, in our DFT code, 3 runs (64 atoms): 37 to 467 s each on 8 vCPUs (AMD EPYC, Intel Xeon).", "HSE06 band edges of the host in our DFT code, 2 runs (4 atoms): 5 to 7 s each on 16 vCPUs (AMD EPYC, Intel Xeon).", "HSE06 relaxation of the host's own cell in our DFT code (4 atoms): 16 s on 8 vCPUs (Intel Xeon).", "HSE06 relaxation, with a search for lower states, in our DFT code, 6 runs (64 atoms): 14 to 24 s each on one H200.", "DD-RSH-CAM single point, with a search for lower states, in our DFT code (64 atoms): 127 s on 8 vCPUs (AMD EPYC).", "DD-RSH-CAM relaxation, with a search for lower states, in our DFT code, 4 runs (64 atoms): 60 to 957 s each on 8 vCPUs (AMD EPYC, Intel Xeon).", "DD-RSH-CAM band edges of the host in our DFT code (4 atoms): 6 s on 16 vCPUs (AMD EPYC).", "DD-RSH-CAM relaxation of the host's own cell in our DFT code (4 atoms): 20 s on 8 vCPUs (Intel Xeon).", "DD-RSH-CAM relaxation, with a search for lower states, in our DFT code, 6 runs (64 atoms): 18 to 29 s each on one H200.", "HSE06 single point, with a search for lower states, in our DFT code (64 atoms): 10 s on one H200.", "DD-RSH-CAM single point, with a search for lower states, in our DFT code (64 atoms): 9 s on one H200.", "HSE06 single point of a reference in our DFT code, 2 runs (1 to 2 atoms): 12 to 35 s each on 8 vCPUs (AMD EPYC).", "r²SCAN single point, with a search for lower states, in our DFT code, 3 runs (64 atoms): 20 to 33 s each on 8 vCPUs (AMD EPYC).", "r²SCAN single point of a reference in our DFT code, 2 runs (1 to 2 atoms): 3 to 4 s each on 8 vCPUs (AMD EPYC)."]}